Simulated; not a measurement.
{"formula": "Cu2CdGeTe2Se2", "space_group": "Fmm2", "property": "point defect", "of": {"defect": "Te vacancy"}, "method": {"name": "r²SCAN+rVV10 supercell at one k-point, searched from several starting structures in PBEsol, corrected for its size, and set against HSE06's band edges", "program": "VASP 6.6.1, with our DFT code for the band edges and the permittivity, and pydefect 0.10.1 for the correction", "known_error": "Seven anion vacancies' levels were 0.6 eV from measured ones on average; formation energies were 0.5 eV off for Schottky and Frenkel pairs, nearly all in halides, and a like calculation of neutral oxygen vacancies was 0.8 eV off; those tests had no host whose gap r²SCAN closes."}, "notes": ["The remaining notes are on the crystal's structure and ground state.", "r²SCAN+rVV10 puts Cu's and Ag's filled d levels too high, so such a compound's gap is typically 0.6 to 1.1 eV too narrow, and can close."], "caution": "Some of these results are doubtful; see the notes after them.", "structure": {"cell": {"a": 8.407, "b": 8.452, "c": 11.439}, "sites": [["Cu", "8b", 0.25, 0.25, 0], ["Cd", "4a", 0, 0, 0.2255], ["Ge", "4a", 0, 0, 0.732], ["Te", "8c", 0, 0.2381, 0.8752], ["Se", "8d", 0.2285, 0, 0.6016]], "relaxed_in": "r²SCAN+rVV10", "starting_structure": "a calculated one from the Open Quantum Materials Database"}, "values": {"host_band_gap_eV": 0.61, "stable_charges": [0], "further_charges_may_be_stable": true, "transition_levels": [], "formation_energy_with_fermi_level_at_valence_band_top_eV": {"0": 1.48}, "formation_energy_with_fermi_level_in_mid_gap_eV": 1.48, "growth_for_these_energies": {"favours_the_defect": "most", "chemical_potentials_from_elements_at_0_K_eV": {"Te": -0.14}, "in_equilibrium_with": ["the phases into which the crystal would decompose, in its place", "elemental Ge", "solid GeTe from Alexandria"]}, "opposite_growth": {"chemical_potentials_from_elements_at_0_K_eV": {"Te": -0.08}, "in_equilibrium_with": ["the phases into which the crystal would decompose, in its place", "solid CdSe from the Materials Project", "solid GeTe from Alexandria", "solid Cu₅Ge₂Se₇ (structure by analogy)", "solid Cu₃GeTe₄ (structure by analogy)", "solid Cd₂GeSe₄ (structure by analogy)"], "adds_to_formation_energy_eV": 0.06}}, "ground_state": {"method": "r²SCAN+rVV10", "program": "our DFT code", "energy_above_hull_meV_per_atom": 30, "magnetic_order": "none"}, "notes_on_the_results": {"notes": ["Charges from +2 to 0 were calculated, in a supercell of 48 atoms whose images lie 11.0 Å apart. There, at one mean-value k-point, away from Γ, VASP relaxed six defect structures with PBEsol, and then, with r²SCAN+rVV10, the best at each charge that the defect held. A relaxation stops, often at its first step in the second functional, once it is predicted to gain under 4 meV more in the first or 8 meV in the second, and that gain is counted. One that runs out of steps may have up to 50 meV left. The size correction (after Kumagai and Oba) uses a static permittivity of 12.8 to 13.6 by axis, from our DFT code's perturbation theory with r²SCAN. That functional gives this crystal a direct gap of only 0.06 eV, so the permittivity is a rough one, from a coarse k-mesh that avoids the points of high symmetry.", "Aligned by the mean electrostatic potential, HSE06's valence-band top lies 0.42 eV below r²SCAN+rVV10's, and its conduction-band bottom 0.15 eV above r²SCAN+rVV10's, whose gap is 0.04 eV with the supercell's settings. Since its bands meet or nearly do, r²SCAN+rVV10's edges needn't be the same states as HSE06's, so whatever rests on them is rough. Spin–orbit coupling is left out, and may narrow that gap by up to a few tenths of an eV. Unless it is said below, a deep level stays put while those edges move, so its depth changes by that edge's shift.", "The defect is neutral at every Fermi level, with no level in the gap.", "At a charge of 0, its 2 nearest Cu (at first 2.54 Å away) move about 0.55 Å outwards, its nearest Ge (at first 2.59 Å away) moves about 0.45 Å inwards, and its nearest Cd (at first 2.80 Å away) moves about 0.55 Å inwards.", "These energies put the crystal 30 meV per atom above its competing phases of other formulas, which is within the functional's error, so it is taken as level with them, which narrows the chemical potentials' range or fixes them.", "No run was made at a negative charge, since the search stops where PBEsol shows no level of the defect's own for more electrons, so such a state isn't ruled out."]}, "run_times": {"this_property": ["Our DFT code, r²SCAN single point, 2 runs (8 atoms): 12 s (4×4×4 k-mesh) and 37 s (432 k-points) on 4 vCPUs (AMD EPYC).", "Our DFT code, r²SCAN single point with band energies (8 atoms, 245 k-points, bands at 183 k-points): 16 s on 16 vCPUs (AMD EPYC).", "Our DFT code, r²SCAN single point with band energies, 3 runs (8 atoms): from 17 s (5×5×5 k-mesh, bands at 4 k-points) to 25 s (245 k-points, bands at 4 k-points) on 4 vCPUs (AMD EPYC), summing to 64 s.", "Our DFT code, HSE06 single point with band energies, 2 runs (8 atoms, 75 k-points): 90 s (bands at 4 k-points) and 1.7 min (bands at 3 k-points) on 16 vCPUs (AMD EPYC).", "Our DFT code, HSE06 single point (8 atoms, 75 k-points): 66 s on 16 vCPUs (AMD EPYC).", "Our DFT code, r²SCAN DFPT permittivity and Born charges with their ground state (8 atoms, 45 k-points): 14 min on 4 vCPUs (AMD EPYC).", "Our DFT code, r²SCAN DFPT Γ-point phonons with their ground state (8 atoms, 45 k-points): 14 min on 16 vCPUs (AMD EPYC).", "pydefect, finite-size charge corrections, 3 runs: 2 to 3 s each on 4 vCPUs, summing to 8 s.", "Its runs, timed or not, include those on the perfect crystal, and any on an element, but not those behind its hull of competing phases."]}}